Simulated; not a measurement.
{"material": "amorphous Si₆₅Al₂₃Ca₁₂ oxynitride with 36% N", "family": "silicate glasses and oxynitrides", "design": {"base": "Si", "second": "Ca", "second_percent": 12, "third": "Al", "third_percent": 23, "fourth": null, "fourth_percent": 0, "nitrogen": 36}, "nominal_atomic_percent": {"Al": 9.22, "Ca": 4.81, "N": 21.58, "O": 38.36, "Si": 26.04}, "method": "One cell of this glass, which learned potentials quenched from the melt and DFT then relaxed. One cell's values scatter about the glass's. Springs kept the hot anions from pairing. So fast a quench leaves more disorder than a real glass has, and the composition may really crystallise or unmix. VASP then calculated the cells in r²SCAN+rVV10 at one k-point, without spin. A cell counts as relaxed if no force is over 0.15 eV/Å. A learned potential proposes how the ions follow a strain or a field, and directions in which it slides are pinned. That can leave one cell's modulus a fifth too high. The moduli are Voigt's averages, an upper bound. Neighbours are counted within 1.32 times the cation's usual distance to its three nearest anions, and their means are over the cations. The mean bond length averages each kind of bond's median. The formation energy is from the elements' crystals and molecules, whose runs had their own cutoff and k-meshes, with no correction. The electrons' responses are plain r²SCAN's. The spectrum is of independent electrons on a finer mesh, with the empty bands raised by HSE06's shift. Tauc's line is fitted where α is 30,000 to 200,000 per cm, and no gap is given where it ends well below the cells' lowest transitions. The index is at 633 nm, from ε∞ in a finite field, with that spectrum's dispersion.", "check_against_measurements": {"summary": "Against measurements on dense films and bulk glasses of oxides and oxynitrides, this method's mean error, and its root-mean-square error in a change, were: density 1% low and 5% (45 cases); Young's modulus 18% low and 21% (29 cases); index 1% high and 3% (34 cases); dielectric constant κ 3% low and 37% (76 cases); Tauc gap 13% low and 23% (31 cases, and 1 with no value). Over amorphous materials of all sorts, they were 1% high and 2% for 50 bond lengths, and 1% high and 13% for 53 coordination numbers. No formation energy or thermal conductivity was compared.", "properties": {"density": {"bar": "met", "least_change_taken_as_resolved": "12%"}, "Young's modulus": {"bar": "missed, with an error in a change of 21% (23% among films), against a bar of 11% and 64% for predicting no change", "least_change_taken_as_resolved": "26%"}, "refractive index": {"bar": "missed, with an error in a change of 4.1% among films, against a bar of 3.5% and 19% for predicting no change", "least_change_taken_as_resolved": "7%"}, "dielectric constant κ": {"bar": "missed, with an error in a change of 37% (45% among films), against a bar of 15% and 90% for predicting no change", "least_change_taken_as_resolved": "57%"}, "Tauc gap": {"bar": "missed, with an error in a change of 23%, against a bar of 9% and 39% for predicting no change", "least_change_taken_as_resolved": "26%"}, "mean bond length": {"bar": "missed, with an error in a change of 2.7% among films, against a bar of 2% and 22% for predicting no change", "least_change_taken_as_resolved": "4%"}, "mean coordination number": {"bar": "missed, with an error in a change of 13% (15% among films), against a bar of 10% and 69% for predicting no change", "least_change_taken_as_resolved": "17%"}}}, "atoms_in_the_cell": {"Al": 9, "Ca": 5, "N": 21, "O": 37, "Si": 25}, "density_g_per_cm3": 2.829, "youngs_modulus_gpa": 126.494, "mean_coordination": 4.282, "mean_bond_length_angstrom": 1.853, "formation_energy_ev_per_atom": -2.32, "static_dielectric_constant": 7.64, "refractive_index": 1.751, "tauc_gap_ev": 5.574, "bulk_modulus_gpa": 92.85, "shear_modulus_gpa": 49.686, "electronic_dielectric_constant": 3.003, "hse06_gap_between_levels_at_gamma_ev": 4.593, "failures": [], "structure_from_the_learned_potential": {"cubic_cell_side_angstrom": 10.624, "positions_angstrom": {"Al": [[5.344, 1.126, 10.621], [2.24, 2.725, 5.0], [8.047, 5.225, 4.297], [0.565, 10.032, 7.829], [6.024, 0.603, 2.982], [6.414, 9.427, 6.056], [2.12, 0.768, 10.247], [0.152, 2.549, 7.882], [4.598, 4.054, 6.242]], "Ca": [[8.372, 1.019, 5.379], [4.393, 8.807, 1.26], [8.416, 8.239, 3.037], [3.249, 5.111, 2.879], [8.069, 4.52, 9.942]], "N": [[2.777, 9.731, 10.453], [3.1, 4.366, 5.262], [3.47, 1.408, 4.826], [10.397, 10.27, 6.117], [1.079, 2.699, 3.56], [1.422, 6.426, 3.203], [4.194, 3.756, 1.271], [1.063, 1.87, 0.805], [0.204, 4.42, 1.502], [10.595, 0.235, 3.08], [0.73, 0.966, 8.831], [0.684, 5.884, 5.852], [10.551, 8.297, 4.581], [4.995, 2.353, 6.779], [2.117, 4.201, 10.055], [6.972, 9.303, 9.602], [9.639, 7.691, 7.238], [7.241, 3.394, 8.133], [4.538, 9.894, 6.316], [10.089, 3.074, 9.658], [0.308, 8.816, 9.293]], "O": [[3.627, 1.746, 10.215], [8.707, 6.487, 5.241], [4.727, 3.641, 9.09], [7.301, 10.535, 7.114], [2.515, 7.084, 9.796], [5.467, 5.389, 6.79], [5.994, 2.42, 2.89], [9.667, 4.826, 3.561], [6.704, 4.736, 1.399], [9.647, 6.972, 1.808], [2.054, 9.89, 4.437], [2.614, 7.725, 5.504], [9.129, 2.421, 2.674], [6.244, 6.654, 9.031], [2.538, 5.364, 7.76], [6.431, 2.499, 0.307], [5.962, 1.073, 8.947], [4.613, 9.919, 3.379], [0.296, 6.056, 9.072], [7.061, 6.295, 3.322], [4.716, 6.613, 2.12], [9.16, 4.981, 7.351], [7.839, 0.107, 2.891], [8.08, 9.194, 5.154], [2.665, 0.645, 2.391], [7.691, 3.861, 5.346], [5.592, 0.094, 1.3], [9.415, 2.504, 6.749], [8.701, 0.799, 8.959], [6.505, 7.783, 6.598], [9.317, 0.661, 0.692], [4.16, 7.551, 7.61], [6.156, 0.602, 4.908], [1.335, 3.233, 6.665], [2.207, 9.151, 7.734], [8.671, 7.042, 9.712], [6.834, 7.396, 0.897]], "Si": [[7.307, 10.616, 8.717], [5.789, 2.651, 8.258], [9.909, 1.319, 9.925], [5.616, 6.825, 7.5], [10.343, 3.497, 2.884], [1.25, 7.132, 4.724], [6.241, 6.234, 1.919], [9.151, 0.812, 2.281], [0.722, 3.465, 0.186], [7.166, 7.731, 9.903], [3.29, 0.087, 3.788], [2.009, 8.643, 9.508], [9.471, 8.757, 5.906], [1.888, 5.698, 9.21], [9.728, 6.18, 6.428], [1.888, 4.827, 6.384], [4.763, 0.935, 5.833], [1.233, 1.373, 2.432], [0.457, 9.936, 4.493], [5.796, 3.318, 1.557], [10.03, 7.469, 8.91], [3.679, 3.442, 10.353], [8.256, 3.674, 6.882], [0.044, 5.949, 2.383], [3.417, 8.642, 6.67]]}}, "structure_relaxed_by_dft": {"cubic_cell_side_angstrom": 10.604, "positions_angstrom": {"Al": [[5.322, 1.102, 10.591], [2.245, 2.723, 4.99], [8.029, 5.214, 4.3], [0.558, 10.007, 7.816], [6.013, 0.594, 2.983], [6.398, 9.42, 6.03], [2.118, 0.772, 10.219], [0.161, 2.543, 7.858], [4.627, 4.052, 6.181]], "Ca": [[8.344, 1.029, 5.36], [4.361, 8.788, 1.274], [8.396, 8.226, 3.024], [3.227, 5.091, 2.856], [8.069, 4.519, 9.919]], "N": [[2.794, 9.726, 10.425], [3.103, 4.365, 5.242], [3.481, 1.415, 4.805], [10.364, 10.25, 6.116], [1.083, 2.691, 3.551], [1.421, 6.419, 3.183], [4.199, 3.743, 1.268], [1.08, 1.873, 0.806], [0.198, 4.408, 1.502], [10.575, 0.226, 3.069], [0.733, 0.967, 8.813], [0.686, 5.878, 5.83], [10.525, 8.28, 4.569], [5.004, 2.361, 6.755], [2.114, 4.202, 10.044], [6.922, 9.296, 9.591], [9.624, 7.675, 7.238], [7.238, 3.386, 8.133], [4.525, 9.88, 6.313], [10.073, 3.067, 9.631], [0.309, 8.808, 9.3]], "O": [[3.62, 1.748, 10.187], [8.688, 6.478, 5.241], [4.717, 3.649, 9.066], [7.282, 10.53, 7.087], [2.514, 7.076, 9.797], [5.479, 5.388, 6.75], [6.002, 2.416, 2.898], [9.641, 4.82, 3.556], [6.692, 4.729, 1.382], [9.614, 6.958, 1.793], [2.044, 9.883, 4.46], [2.619, 7.705, 5.485], [9.111, 2.41, 2.665], [6.229, 6.63, 9.018], [2.526, 5.374, 7.751], [6.423, 2.473, 0.307], [5.938, 1.074, 8.918], [4.607, 9.878, 3.393], [0.285, 6.047, 9.077], [7.041, 6.277, 3.319], [4.692, 6.597, 2.125], [9.158, 4.961, 7.348], [7.821, 0.099, 2.879], [8.057, 9.179, 5.134], [2.659, 0.612, 2.389], [7.67, 3.845, 5.34], [5.559, 0.089, 1.31], [9.404, 2.49, 6.726], [8.68, 0.781, 8.934], [6.505, 7.786, 6.597], [9.316, 0.656, 0.682], [4.155, 7.533, 7.6], [6.143, 0.587, 4.894], [1.343, 3.233, 6.655], [2.194, 9.125, 7.718], [8.642, 7.036, 9.702], [6.801, 7.391, 0.902]], "Si": [[7.277, 10.599, 8.689], [5.78, 2.656, 8.242], [9.885, 1.315, 9.888], [5.611, 6.816, 7.483], [10.323, 3.487, 2.888], [1.249, 7.124, 4.702], [6.221, 6.22, 1.916], [9.136, 0.799, 2.272], [0.716, 3.459, 0.183], [7.138, 7.722, 9.888], [3.284, 0.077, 3.795], [2.011, 8.634, 9.497], [9.44, 8.732, 5.899], [1.883, 5.693, 9.204], [9.717, 6.167, 6.425], [1.902, 4.833, 6.367], [4.755, 0.936, 5.829], [1.237, 1.362, 2.425], [0.446, 9.922, 4.496], [5.795, 3.3, 1.554], [10.009, 7.467, 8.914], [3.676, 3.444, 10.331], [8.247, 3.66, 6.876], [0.042, 5.937, 2.369], [3.412, 8.626, 6.658]]}}, "run_times": ["melt and quench on the learned potential PET-MAD-S 1.6 (with VASP's single points, to correct its pressure), 6 runs (97 to 98 atoms): 6,824 to 7,928 s each on 4 vCPUs (AMD EPYC).", "r²SCAN+rVV10 relaxation in VASP, 6 runs (97 to 98 atoms): 292 to 750 s each on 16 vCPUs (AMD EPYC).", "r²SCAN response to a field in VASP, 4 runs (97 to 98 atoms): 672 to 1,378 s each on 16 vCPUs (AMD EPYC, Intel Xeon).", "r²SCAN+rVV10 force constants in VASP, 4 runs (97 to 98 atoms): 431 to 595 s each on 16 vCPUs (AMD EPYC, Intel Xeon).", "r²SCAN+rVV10 elastic constants in VASP, 6 runs (97 to 98 atoms): 663 to 1,103 s each on 16 vCPUs (AMD EPYC).", "HSE06 levels in VASP, 4 runs (97 to 98 atoms): 140 to 202 s each on 16 vCPUs (AMD EPYC).", "r²SCAN optical spectrum in VASP, 4 runs (97 to 98 atoms): 498 to 550 s each on 16 vCPUs (AMD EPYC)."]}